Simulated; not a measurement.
{"formula": "ThMgIr4", "space_group": "F-43m", "property": "relaxed structure and formation energy", "method": {"name": "r²SCAN", "program": "our DFT code", "known_error": "On alloys and other crystals with few anions or none in our tests, it missed measured formation enthalpies by 0.05 eV per atom and volumes by 1.5% on average. Its competing phases and elements may have used any of our builds. Put on one zero, their energies agreed within 0.13 meV per atom in nine of ten, but about one magnetic run in fifty ended in another state."}, "notes": ["A learned potential took the relaxation's first steps, and DFT finished it. No distortion of lower symmetry was looked for, except any that an order of spins or orbitals brings, so the crystal may be unstable against one.", "The hull is built from a list of measured and predicted phases of these elements, in the same method. Most of those were relaxed by a learned potential and then loosely by DFT, which in a few left the potential's cell as it was.", "In our tests the cohesive energies of 22 transition metals missed by 0.4 eV per atom on average, and a compound carries its elements' errors in proportion.", "In our tests the cohesive energies of Th to Cm missed by up to 1 eV per atom.", "The states at the Fermi level are averaged over about 0.1 eV.", "The formation energy is relative to fcc Th, hcp Mg and fcc Ir.", "Our list of phases has no other structure of this formula, so none was compared.", "Thorium has no stable isotope, so this crystal is radioactive."], "values": {"formation_energy_eV_per_atom": -0.628, "energy_above_hull_meV_per_atom": 0, "cohesive_energy_eV_per_atom": 6.65, "band_gap_eV": 0.0, "states_at_fermi_level_per_eV_per_atom": 0.6, "unenhanced_sommerfeld_coefficient_mJ_per_K2_per_mol_of_atoms": 1.41, "density_g_per_cm3": 15.96, "volume_Å3_per_atom": 17.78, "magnetic_order": "none", "formation_energy_with_spin_orbit_eV_per_atom": -0.645, "band_gap_with_spin_orbit_eV": 0.0, "states_at_fermi_level_with_spin_orbit_per_eV_per_atom": null, "dimensions_of_bonding": 3, "is_polar": false, "nearest_neighbours_Å": {"Ir–Ir": 2.64, "Mg–Ir": 3.12, "Th–Ir": 3.12}, "neighbours": {"Th": "12 Ir at 3.12 Å and 4 Mg at 3.26 Å", "Mg": "12 Ir at 3.12 Å and 4 Th at 3.26 Å", "Ir": "6 Ir (3 at 2.64 and 3 at 2.68 Å), 3 Mg at 3.12 Å and 3 Th at 3.12 Å [icosahedron]"}, "lowest_mixture_of_other_formulas": [{"formula": "Mg2Ir3", "space_group": "C2/m", "share_of_atoms": 0.417, "formation_energy_eV_per_atom": -0.377, "structure_is_from": "the Materials Project"}, {"formula": "Th7Ir16", "space_group": "I-42m", "share_of_atoms": 0.383, "formation_energy_eV_per_atom": -0.833, "structure_is_by_analogy": true}, {"formula": "ThIr3", "space_group": "P6_3/mmc", "share_of_atoms": 0.2, "formation_energy_eV_per_atom": -0.726, "structure_is_by_analogy": true}], "energy_above_that_mixture_meV_per_atom": -6}, "structure": {"cell": {"a": 7.528}, "sites": [["Th", "4a", 0, 0, 0], ["Mg", "4c", 0.25, 0.25, 0.25], ["Ir", "16e", 0.624, 0.624, 0.624]], "relaxed_in": "r²SCAN", "before_relaxation": {"source": "a calculated one from the Open Quantum Materials Database", "space_group": "F-43m", "cell": {"a": 7.574}, "sites": [["Th", "4a", 0, 0, 0], ["Mg", "4c", 0.25, 0.25, 0.25], ["Ir", "16e", 0.6241, 0.6241, 0.6241]]}}, "notes_on_the_results": {"notes": ["The values with spin–orbit coupling rest on a further run, with no atom moved. All the others leave it out. In our tests on ThN and ThTe, the coupling raised the formation energy by 0.01 eV per atom in our DFT code, but by 0.06 and 0.03 in VASP. The states vary steeply with energy near the Fermi level, so their average can be far from the density at that level itself.", "The relaxed crystal is itself among the listed phases, one from OQMD.", "No lower state came from starting with parallel spins."]}, "run_times": {"relaxation_and_ground_state": ["The learned potential PET-MAD, first guess at the structure, which DFT may not use (6 atoms): 33 s on 4 vCPUs (AMD EPYC).", "Our DFT code, r²SCAN single point, 5 runs (6 atoms): from 7 s (7×7×7 k-mesh, spin-polarised, light settings) to 18 s (1,024 k-points) on 4 vCPUs (Intel Xeon), summing to 56 s.", "Our DFT code, r²SCAN relaxation (6 atoms, 7×7×7 k-mesh, 4 steps): 13 s on 4 vCPUs (Intel Xeon).", "Our DFT code, r²SCAN single point with band energies (6 atoms, 432 k-points, bands at 83 k-points): 16 s on 4 vCPUs (Intel Xeon).", "Our DFT code, r²SCAN single point with density of states (6 atoms, 6×6×6 k-mesh, 12×12×12 k-mesh for the density of states): 12 s on 4 vCPUs (Intel Xeon).", "Our DFT code, r²SCAN+SOC single point with density of states (6 atoms, 6×6×6 k-mesh, 12×12×12 k-mesh for the density of states): 9 s on 16 vCPUs (AMD EPYC).", "Together these used 11 vCPU-minutes."]}}